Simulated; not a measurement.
{"material": "amorphous SiO₂/largely crystalline HfO₂ with an oxide layer of 50% Mg and 50% Sr", "family": "dipole layers between amorphous silica and largely crystalline hafnia", "design": {"dopant": "Mg", "codopant": "Sr", "share": 50}, "added_cations_1e14_per_cm2": {"Mg": 3.63, "Sr": 3.63}, "method": "Learned potentials made this structure. NEP89 quenched the two films, and PET-MAD relaxed them, and then, with every mass set to 25 u, melted the middle of the stack at 5000 K, held it at 3200 K for 4.5 ps, cooled it to 1400 K in 9 ps and then to 100 K, and relaxed it. r²SCAN at 500 eV (PAW, Γ point, dipole correction) then relaxed it for up to 12 steps, towards 0.12 eV/Å. Atoms tagged 0 stayed where the potentials put them, and those tagged 2 moved as one body. The undoped stacks' and crystalline oxides' values were calculated beforehand in the DFT code, with the same PAW files. A threshold shift is the vacuum step of a blank, which is the same stack with a layer of HfO₂, less this stack's.", "check_against_measurements": "This method missed its check: for six elements, differences between mean shifts were 0.32 V off, where 0.25 was allowed and predicting no change gives 0.44. That supports a large change's direction, and not its size. The other quantities are unchecked. Measured with Sr alone, in other stacks: the most negative of five caps of unknown dose (Kirsch et al., Applied Physics Letters, 2008), whose shifts were 0.25 to 0.6 V in size (Sivasubramani et al., VLSI Symposium 2007).", "limits": "There is no silicon channel, gate metal or fixed charge, and the layer was put at the interface by hand. The potentials have no explicit long-range electrostatics. PET-MAD's energies favour large dipoles more than r²SCAN's do, so it probably exaggerates differences between layers. The slab's free faces can set its gap. The melt's height is fixed by an assumed volume for each oxide, which the added thickness mostly repeats.", "note": "This is one small glass. Its step scatters from glass to glass by 0.6 to 1.2 V, depending on the layer, so only the mean of many is a prediction. A state's shares are as the DFT code divides it among the atoms, and another division would give other shares.", "zero_of_the_shifts": "The blank only adds HfO₂ to HfO₂, which should shift nothing, yet its vacuum step lies 0.26 ± 0.05 V from that of the stack with no layer, for an unknown cause. So the zero of these shifts is unsure by about that much, and those from the blank were mostly more negative than the measured ones.", "threshold_shift_of_all_cells_V": {"mean": -0.717, "standard_error": 0.08, "cells": 128, "mean_from_the_stack_with_no_layer": -0.452}, "r2SCAN": {"vacuum_step_hafnia_less_silica_eV": -0.16, "slab_gap_eV": 3.55, "highest_filled_state_shares": {"O": 0.93, "Si": 0.0, "Hf": 0.01, "Mg": 0.06, "Sr": 0.0}, "lowest_empty_state_shares": {"O": 0.65, "Si": 0.27, "Hf": 0.01, "Mg": 0.02, "Sr": 0.06}, "threshold_shift_V": -1.222, "largest_force_left_eV_per_angstrom": 0.056, "dopants": {"Mg": {"effective_coordination_number": 4.02, "oxygen_bond_angstrom": 1.992, "share_of_its_oxygens_on_Si": 0.5, "share_of_its_oxygens_on_Hf": 0.5}, "Sr": {"effective_coordination_number": 5.58, "oxygen_bond_angstrom": 2.562, "share_of_its_oxygens_on_Si": 0.68, "share_of_its_oxygens_on_Hf": 0.47}}, "Si_O_Si_bridges": 42, "oxygens_on_one_Si": 12, "O_O_bonds": 0}, "structure_from_the_learned_potentials": {"cell_angstrom": [10.5, 10.5, 28.0], "elements": "O O O O O O O O Si O Si O O O Si O Si O O Si O Si O O Si Si Si O O O Si O O O Si O Si O O O Si O O O O O O O O Si Si Si Si O Si O O O O Si O O Si O Si O Si O O O Si Si Hf O O Hf Hf O O O O Hf O O O O O Hf O Hf O O O O Hf O O Hf O Hf O Hf O O O O O O Hf O O O O Hf Hf Hf O Hf O O Hf O O O Hf O Hf O O O Hf Hf O O Hf O Hf O O O Hf O Hf O O Mg Mg Sr Mg O Sr O O O Sr O Sr O O Mg", "tags": "0010101011011011001010000001111001010101011010001010001011110011101010112121222212122121111211212112121222112222121121221121221221221121111212111111111111111111", "positions_angstrom": [[5.346, 7.885, 5.408], [6.791, 5.822, 5.809], [7.766, 10.072, 10.249], [0.037, 2.566, 6.624], [5.182, 5.62, 11.546], [3.437, 4.273, 8.043], [0.945, 7.952, 11.895], [1.665, 0.792, 5.656], [5.098, 9.092, 11.508], [6.544, 1.806, 9.703], [1.586, 2.216, 6.418], [7.274, 4.784, 9.964], [0.447, 10.018, 10.227], [2.336, 8.826, 7.154], [7.811, 0.901, 9.374], [1.867, 3.75, 9.781], [7.77, 0.373, 6.257], [4.191, 5.452, 5.784], [5.522, 3.059, 11.545], [1.474, 7.513, 7.631], [6.797, 1.952, 14.029], [8.383, 5.905, 6.078], [7.542, 0.557, 7.852], [5.347, 9.317, 7.604], [9.937, 8.491, 5.868], [5.214, 8.133, 8.719], [2.143, 9.734, 5.793], [0.457, 2.27, 11.297], [4.258, 8.527, 12.72], [4.392, 8.443, 10.079], [10.221, 0.811, 11.048], [5.153, 6.782, 7.804], [8.458, 3.424, 7.944], [2.549, 5.46, 14.392], [2.932, 2.97, 8.858], [6.648, 8.469, 11.705], [5.375, 6.476, 6.207], [9.214, 7.919, 10.442], [8.534, 5.994, 7.703], [5.092, 0.252, 11.326], [9.028, 3.075, 6.446], [8.703, 3.647, 14.699], [9.868, 4.533, 9.723], [8.937, 9.77, 5.958], [0.849, 4.871, 11.838], [9.098, 7.178, 5.332], [3.725, 9.862, 5.352], [1.899, 6.135, 6.851], [9.21, 1.469, 9.903], [8.52, 4.809, 8.814], [7.68, 8.5, 10.401], [2.922, 4.879, 6.612], [5.168, 9.394, 5.976], [10.449, 7.977, 7.323], [9.876, 2.844, 15.464], [0.84, 8.941, 5.089], [6.783, 7.902, 9.216], [5.999, 4.168, 15.052], [9.868, 0.12, 12.473], [2.316, 4.112, 15.229], [6.382, 10.398, 5.543], [2.355, 1.893, 7.804], [0.332, 8.391, 10.466], [3.949, 2.099, 9.74], [7.179, 3.515, 14.093], [8.192, 1.866, 5.749], [5.25, 1.748, 10.635], [2.261, 3.598, 5.82], [1.338, 7.527, 9.318], [8.988, 4.465, 5.594], [0.512, 3.816, 10.699], [6.324, 4.518, 11.335], [3.95, 2.601, 22.486], [2.294, 10.02, 14.332], [2.662, 4.354, 22.856], [5.601, 7.714, 17.276], [1.285, 4.353, 21.386], [0.163, 9.604, 21.089], [7.943, 6.097, 20.895], [7.937, 9.598, 20.895], [3.107, 2.845, 14.629], [3.947, 9.601, 22.486], [9.474, 6.083, 16.902], [5.416, 6.102, 21.088], [5.101, 7.852, 22.907], [4.068, 4.352, 18.996], [2.689, 9.602, 20.903], [5.559, 4.382, 17.58], [10.275, 8.19, 14.832], [0.344, 4.745, 17.553], [0.6, 3.918, 15.177], [7.907, 7.85, 22.847], [6.938, 2.55, 17.279], [1.401, 6.519, 17.3], [1.284, 7.854, 21.388], [9.225, 9.753, 16.916], [2.656, 0.852, 22.857], [2.608, 9.565, 18.86], [9.333, 4.484, 18.978], [3.953, 6.101, 22.484], [10.122, 1.283, 15.274], [6.536, 4.353, 21.381], [1.417, 0.845, 19.247], [10.348, 7.854, 22.911], [5.103, 4.352, 22.908], [2.659, 7.854, 22.859], [6.759, 0.866, 19.26], [1.505, 4.372, 19.197], [9.196, 9.601, 22.478], [2.693, 6.105, 20.902], [0.165, 2.604, 21.09], [5.412, 9.604, 21.091], [1.302, 9.491, 17.286], [9.198, 2.603, 22.479], [5.552, 0.943, 17.51], [0.18, 0.709, 17.447], [5.099, 0.853, 22.91], [2.879, 2.656, 18.525], [7.906, 0.854, 22.844], [10.346, 0.853, 22.908], [10.416, 7.975, 16.821], [9.298, 7.936, 18.674], [7.909, 4.355, 22.856], [6.795, 7.851, 19.204], [6.529, 0.854, 21.378], [7.939, 2.611, 20.895], [8.046, 9.622, 18.726], [0.168, 6.105, 21.095], [10.35, 4.351, 22.91], [6.793, 4.337, 19.222], [1.282, 0.853, 21.386], [9.197, 6.101, 22.481], [1.831, 1.747, 16.969], [9.768, 2.9, 17.118], [6.532, 7.853, 21.378], [1.676, 7.829, 19.387], [2.913, 6.176, 18.654], [6.563, 9.642, 17.295], [3.991, 8.134, 18.425], [2.691, 2.6, 20.904], [8.203, 6.208, 18.744], [5.413, 2.604, 21.09], [8.221, 2.7, 18.815], [9.248, 0.916, 18.868], [7.292, 4.439, 12.709], [4.101, 9.404, 14.52], [0.79, 9.334, 13.423], [8.312, 10.379, 14.461], [2.623, 1.064, 15.344], [3.948, 0.72, 18.67], [2.803, 6.253, 11.15], [6.856, 6.079, 17.253], [4.661, 0.536, 15.64], [4.462, 2.703, 17.111], [4.91, 6.185, 14.036], [2.336, 4.203, 16.88], [0.024, 5.972, 13.72], [4.365, 6.012, 17.138], [5.25, 8.094, 15.399], [5.0, 2.373, 14.948]]}, "structure_after_r2SCAN": {"cell_angstrom": [10.5, 10.5, 28.0], "elements": "O O O O O O O O Si O Si O O O Si O Si O O Si O Si O O Si Si Si O O O Si O O O Si O Si O O O Si O O O O O O O O Si Si Si Si O Si O O O O Si O O Si O Si O Si O O O Si Si Hf O O Hf Hf O O O O Hf O O O O O Hf O Hf O O O O Hf O O Hf O Hf O Hf O O O O O O Hf O O O O Hf Hf Hf O Hf O O Hf O O O Hf O Hf O O O Hf Hf O O Hf O Hf O O O Hf O Hf O O Mg Mg Sr Mg O Sr O O O Sr O Sr O O Mg", "tags": "0010101011011011001010000001111001010101011010001010001011110011101010112121222212122121111211212112121222112222121121221121221221221121111212111111111111111111", "positions_angstrom": [[5.346, 7.885, 5.408], [6.791, 5.822, 5.809], [7.742, 10.178, 10.252], [0.037, 2.566, 6.624], [5.198, 5.821, 11.356], [3.437, 4.273, 8.043], [0.966, 8.159, 11.811], [1.665, 0.792, 5.656], [5.094, 9.243, 11.418], [6.576, 1.93, 9.679], [1.586, 2.216, 6.418], [7.203, 4.845, 9.796], [0.471, 10.131, 10.063], [2.336, 8.826, 7.154], [7.811, 0.986, 9.344], [1.848, 3.765, 9.745], [7.77, 0.373, 6.257], [4.191, 5.452, 5.784], [5.559, 3.235, 11.517], [1.474, 7.513, 7.631], [7.072, 2.462, 13.876], [8.383, 5.905, 6.078], [7.542, 0.557, 7.852], [5.347, 9.317, 7.604], [9.937, 8.491, 5.868], [5.214, 8.133, 8.719], [2.143, 9.734, 5.793], [0.433, 2.378, 11.254], [4.182, 8.726, 12.586], [4.393, 8.586, 10.022], [10.253, 0.927, 10.902], [5.153, 6.782, 7.804], [8.458, 3.424, 7.944], [2.874, 6.075, 13.809], [2.932, 2.97, 8.858], [6.616, 8.554, 11.665], [5.375, 6.476, 6.207], [9.22, 8.037, 10.424], [8.534, 5.994, 7.703], [5.166, 0.405, 11.341], [9.028, 3.075, 6.446], [8.981, 4.293, 14.331], [9.844, 4.596, 9.731], [8.937, 9.77, 5.958], [0.819, 5.007, 11.812], [9.098, 7.178, 5.332], [3.725, 9.862, 5.352], [1.899, 6.135, 6.851], [9.241, 1.55, 9.762], [8.52, 4.809, 8.814], [7.676, 8.598, 10.377], [2.922, 4.879, 6.612], [5.168, 9.394, 5.976], [10.449, 7.977, 7.323], [10.211, 3.477, 15.003], [0.84, 8.941, 5.089], [6.795, 7.954, 9.203], [6.267, 4.766, 14.723], [9.877, 0.232, 12.294], [2.597, 4.763, 14.678], [6.382, 10.398, 5.543], [2.355, 1.893, 7.804], [0.348, 8.518, 10.374], [3.972, 2.156, 9.753], [7.441, 4.016, 13.852], [8.192, 1.866, 5.749], [5.296, 1.896, 10.632], [2.261, 3.598, 5.82], [1.33, 7.58, 9.299], [8.988, 4.465, 5.594], [0.525, 3.926, 10.689], [6.316, 4.709, 11.181], [4.33, 3.362, 21.926], [2.505, 10.608, 13.82], [3.041, 5.115, 22.296], [6.023, 8.46, 16.75], [1.665, 5.114, 20.826], [0.542, 10.364, 20.529], [8.322, 6.857, 20.335], [8.317, 10.359, 20.335], [3.302, 3.455, 14.059], [4.327, 10.362, 21.926], [9.862, 6.766, 16.429], [5.796, 6.863, 20.528], [5.481, 8.612, 22.347], [4.456, 5.118, 18.408], [3.068, 10.362, 20.343], [5.944, 5.106, 16.999], [10.454, 8.74, 14.538], [0.734, 5.422, 17.022], [0.881, 4.616, 14.737], [8.286, 8.611, 22.287], [7.308, 3.27, 16.772], [1.808, 7.199, 16.757], [1.664, 8.615, 20.828], [9.646, 10.477, 16.508], [3.036, 1.612, 22.297], [3.02, 10.319, 18.306], [9.733, 5.196, 18.466], [4.332, 6.862, 21.924], [10.47, 1.934, 14.773], [6.916, 5.114, 20.821], [1.797, 1.576, 18.708], [10.727, 8.615, 22.351], [5.483, 5.113, 22.348], [3.038, 8.615, 22.299], [7.111, 1.585, 18.708], [1.909, 5.105, 18.64], [9.575, 10.362, 21.918], [3.072, 6.866, 20.342], [0.545, 3.364, 20.53], [5.791, 10.364, 20.531], [1.734, 10.261, 16.719], [9.577, 3.363, 21.919], [5.902, 1.669, 16.976], [0.553, 1.447, 17.004], [5.478, 1.614, 22.35], [3.262, 3.4, 17.974], [8.285, 1.615, 22.284], [10.725, 1.613, 22.348], [10.848, 8.672, 16.473], [9.657, 8.636, 18.199], [8.288, 5.116, 22.296], [7.157, 8.604, 18.627], [6.908, 1.614, 20.818], [8.319, 3.371, 20.335], [8.419, 10.373, 18.211], [0.548, 6.865, 20.535], [10.73, 5.112, 22.35], [7.186, 5.114, 18.65], [1.662, 1.614, 20.826], [9.577, 6.861, 21.921], [2.16, 2.515, 16.45], [10.122, 3.558, 16.65], [6.911, 8.614, 20.818], [2.031, 8.594, 18.795], [3.318, 6.924, 18.087], [6.994, 10.414, 16.702], [4.376, 8.881, 17.844], [3.07, 3.36, 20.344], [8.577, 6.892, 18.195], [5.793, 3.364, 20.53], [8.598, 3.434, 18.287], [9.614, 1.657, 18.416], [7.437, 4.798, 12.401], [4.288, 9.993, 14.176], [0.975, 9.733, 13.162], [8.466, 10.82, 14.324], [2.754, 1.684, 14.793], [4.33, 1.476, 18.173], [2.808, 6.408, 11.348], [7.254, 6.815, 16.656], [4.798, 1.163, 15.219], [4.827, 3.412, 16.571], [5.266, 6.819, 13.751], [2.739, 4.92, 16.306], [-0.187, 6.529, 13.414], [4.762, 6.774, 16.531], [5.781, 8.884, 14.863], [5.15, 2.973, 14.47]]}, "run_times": ["melt and quench of 2 cells with the learned potential PET-MAD, 64 runs (160 atoms): 1,977 to 6,755 s each on 4 vCPUs (AMD EPYC, Intel Xeon).", "r²SCAN relaxation, 128 runs (160 atoms): 87 to 1,146 s each on 16 vCPUs (AMD EPYC, Intel Xeon).", "HSE06 single point, 4 runs (160 atoms): 406 to 487 s each on 16 vCPUs (AMD EPYC)."]}